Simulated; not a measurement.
{"formula": "HgCd2Se3", "space_group": "Cc", "property": "Seebeck coefficient against doping and temperature", "of": {"carriers": "electrons"}, "method": {"name": "Boltzmann equation at a constant relaxation time, on HSE06's bands with spin–orbit coupling, as our own script fitted them to its levels and r²SCAN's", "program": "The DFT code and BoltzTraP2 26.3.1", "known_error": "In our tests on 16 doped crystals with gaps under 1 eV in r²SCAN, it missed 66 measured coefficients by 20 μV/K in the median, and nine in ten by under 70."}, "notes": ["BoltzTraP2 interpolated the bands from 271 k-points that symmetry leaves distinct, and misses further points near the edges by about 1 meV.", "Each mass is that of one parabolic band with as many electrons and the same conductivity or Seebeck coefficient. Those are of the electrons alone, and count the undoped crystal's own among them.", "The values without an axis are for grains of all orientations side by side. In so low a symmetry the axes are the conductivity's principal ones, which are found anew at each doping and temperature.", "While one sign of carrier conducts, the coefficient depends on how the relaxation time changes with energy, and not on its length. The second set of values has scattering in proportion to the density of states, which in doped crystals missed measurements by more, nearly always falling short, and sometimes had the wrong sign.", "The highest power factor is sought among the dopings of 10¹⁷ to 10²¹ per cm³ that give the coefficient the carriers' own sign, and leave the Fermi level within 0.5 eV of the gap.", "Doping only moves the Fermi level in the static crystal's bands, which is crude at 10²¹ per cm³. Phonon drag and polarons are left out, and whether the crystal can be so doped or so heated isn't calculated.", "The remaining notes are on the crystal's structure and ground state.", "With spin–orbit coupling a gap in r²SCAN+rVV10 is usually too narrow, so it needn't be nearer the real one than the gap without."], "caution": "Some of these results are doubtful; see the notes after them.", "structure": {"cell": {"a": 7.488, "b": 12.97, "c": 7.495, "beta": 109.52}, "sites": [["Hg", "4a", 0, 0.0839, 0], ["Cd", "4a", 0.0005, 0.25, 0.5007], ["Cd", "4a", 0.4986, 0.083, 0.5007], ["Se", "4a", 0.3732, 0.4159, 0.1234], ["Se", "4a", 0.3744, 0.2486, 0.627], ["Se", "4a", 0.3773, 0.0836, 0.127]], "relaxed_in": "r²SCAN+rVV10", "starting_structure": "a calculated one from the Alexandria database"}, "values": {"net_doping_per_cm3": [1e+18, 1e+19, 1e+20, 1e+21], "seebeck_coefficient_microvolt_per_K": {"300 K": [-178, -55, null, null], "600 K": [-265, -107, null, null], "900 K": [-320, -150, null, null]}, "seebeck_coefficient_with_scattering_by_density_of_states_microvolt_per_K": {"300 K": [-128, -22, null, null], "600 K": [-205, -54, null, null], "900 K": [-255, -86, null, null]}, "seebeck_coefficient_by_axis_microvolt_per_K": {"best conducting": {"300 K": [-178, -55, null, null], "600 K": [-265, -107, null, null], "900 K": [-320, -150, null, null]}, "second": {"300 K": [-178, -55, null, null], "600 K": [-265, -107, null, null], "900 K": [-320, -150, null, null]}, "third": {"300 K": [-178, -55, null, null], "600 K": [-265, -107, null, null], "900 K": [-320, -150, null, null]}}, "conductivity_over_relaxation_time_1e18_per_ohm_m_s": {"300 K": [0.32, 2.6, null, null], "600 K": [0.29, 2.5, null, null], "900 K": [0.27, 2.3, null, null]}, "conductivity_over_relaxation_time_by_axis_1e18_per_ohm_m_s": {"best conducting": {"300 K": [0.33, 2.7, null, null], "600 K": [0.29, 2.5, null, null], "900 K": [0.27, 2.3, null, null]}, "second": {"300 K": [0.32, 2.6, null, null], "600 K": [0.29, 2.5, null, null], "900 K": [0.26, 2.3, null, null]}, "third": {"300 K": [0.32, 2.6, null, null], "600 K": [0.29, 2.5, null, null], "900 K": [0.26, 2.3, null, null]}}, "undoped_seebeck_coefficient_microvolt_per_K": {"600 K": -526, "900 K": -344}, "undoped_seebeck_coefficient_with_scattering_by_density_of_states_microvolt_per_K": {"600 K": -662, "900 K": -432}, "undoped_seebeck_coefficient_by_axis_microvolt_per_K": {"best conducting": {"600 K": -526, "900 K": -344}, "second": {"600 K": -528, "900 K": -345}, "third": {"600 K": -524, "900 K": -344}}, "undoped_conductivity_over_relaxation_time_1e18_per_ohm_m_s": {"600 K": 0.0014, "900 K": 0.036}, "undoped_conductivity_over_relaxation_time_by_axis_1e18_per_ohm_m_s": {"best conducting": {"600 K": 0.0014, "900 K": 0.036}, "second": {"600 K": 0.0014, "900 K": 0.036}, "third": {"600 K": 0.0014, "900 K": 0.036}}, "undoped_carriers_of_each_sign_per_cm3": {"600 K": 4200000000000000.0, "900 K": 1.2e+17}, "fermi_level_above_the_conduction_band_bottom_eV": {"300 K": [0.03, 0.19, null, null], "600 K": [-0.02, 0.17, null, null], "900 K": [-0.09, 0.14, null, null]}, "conductivity_mass_in_electron_masses": {"300 K": [0.087, 0.11, null, null], "600 K": [0.097, 0.11, null, null], "900 K": [0.11, 0.12, null, null]}, "seebeck_mass_in_electron_masses": {"300 K": [0.079, 0.087, null, null], "600 K": [0.083, 0.09, null, null], "900 K": [0.088, 0.095, null, null]}, "highest_power_factor_over_relaxation_time_1e10_W_per_m_K2_s": {"300 K": 1.1, "600 K": 2.9, "900 K": 5.3}, "doping_at_that_power_factor_per_cm3": {"300 K": 2e+18, "600 K": 6e+18, "900 K": 1e+19}, "seebeck_coefficient_at_that_power_factor_microvolt_per_K": {"300 K": -133, "600 K": -137, "900 K": -130}, "gap_of_these_bands_eV": 0.81}, "ground_state": {"method": "r²SCAN+rVV10", "program": "dft", "energy_above_hull_meV_per_atom": 12, "magnetic_order": "none"}, "notes_on_the_results": {"notes": ["The bands are r²SCAN's, corrected by a fit to HSE06's own levels at 38 k-points. Near the edges the fit misses a point that is left out of it by about 4 meV, on average.", "The bands have a gap of 0.81 eV, against a gap of 0.37 eV in r²SCAN with spin–orbit coupling. HSE06 was made self-consistent on a thin k-mesh, which can widen a narrow gap by about 0.05 eV.", "Within 0.3 eV of their bottom, the conduction bands have minima at Γ (one valley).", "The undoped values hang on the gap, and the coefficient above all on the assumption that electrons and holes have the same relaxation time. At 600 K they hold only for a perfect crystal, since a real one's defects can outnumber so few carriers. At 300 K the gap is too wide for the sums to give them.", "A null Seebeck coefficient at one doping is where the Fermi level would lie over 0.5 eV beyond the gap, which wasn't calculated.", "The remaining notes are on the crystal's structure and ground state.", "In r²SCAN+rVV10, a gap as narrow as this crystal's is often half the real one, or less."]}, "run_times": {"this_property": ["r²SCAN single point, 2 runs (12 atoms): 16 s (3×3×3 k-mesh) and 46 s (5×5×5 k-mesh) on 4 vCPUs (AMD EPYC).", "r²SCAN single point with band energies (12 atoms, 84 k-points, bands at 136 k-points): 34 s on 16 vCPUs (AMD EPYC).", "r²SCAN single point with band energies (12 atoms, 84 k-points, bands at 5 k-points): 34 s on 4 vCPUs (AMD EPYC).", "r²SCAN+SOC single point with band energies, 9 runs (12 atoms, 63 k-points): from 42 s (bands at 12 k-points) to 1.7 min (bands at 72 k-points) on 16 vCPUs, summing to 9.4 min.", "Gaussian-process model of a hybrid's correction to the bands, 3 runs: 2 s each on 4 vCPUs (Intel Xeon), summing to 6 s.", "HSE06+SOC single point with band energies, 5 runs (12 atoms, 18 k-points, bands at 6 k-points, light settings): 1.9 to 2.5 min each on 32 vCPUs (AMD EPYC), summing to 11 min.", "BoltzTraP2, band interpolation and Boltzmann transport (12 atoms, 12 bands, 271 irreducible k-points): 16 s on 4 vCPUs (Intel Xeon).", "BoltzTraP2, band interpolation and search for valleys (12 atoms, 12 bands, 271 irreducible k-points): 13 s on 4 vCPUs (Intel Xeon).", "Together these used 8.7 vCPU-hours."]}}